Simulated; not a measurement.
{"material": "amorphous SiO₂/largely crystalline HfO₂ with an oxide layer of 50% Ba and 50% Li", "family": "dipole layers between amorphous silica and largely crystalline hafnia", "design": {"dopant": "Li", "codopant": "Ba", "share": 50}, "added_cations_1e14_per_cm2": {"Ba": 3.63, "Li": 3.63}, "method": "Learned potentials made this structure. NEP89 quenched the two films, and PET-MAD relaxed them, and then, with every mass set to 25 u, melted the middle of the stack at 5000 K, held it at 3200 K for 4.5 ps, cooled it to 1400 K in 9 ps and then to 100 K, and relaxed it. r²SCAN at 500 eV (PAW, Γ point, dipole correction) then relaxed it for up to 12 steps, towards 0.12 eV/Å. Atoms tagged 0 stayed where the potentials put them, and those tagged 2 moved as one body. The undoped stacks' and crystalline oxides' values were calculated beforehand in the DFT code, with the same PAW files. A threshold shift is the vacuum step of a blank, which is the same stack with a layer of HfO₂, less this stack's.", "check_against_measurements": "This method missed its check: for six elements, differences between mean shifts were 0.32 V off, where 0.25 was allowed and predicting no change gives 0.44. That supports a large change's direction, and not its size. The other quantities are unchecked. No measured shift was compared for Ba. No measured shift was compared for Li.", "limits": "There is no silicon channel, gate metal or fixed charge, and the layer was put at the interface by hand. The potentials have no explicit long-range electrostatics. PET-MAD's energies favour large dipoles more than r²SCAN's do, so it probably exaggerates differences between layers. The slab's free faces can set its gap. The melt's height is fixed by an assumed volume for each oxide, which the added thickness mostly repeats.", "note": "This is one small glass. Its step scatters from glass to glass by 0.6 to 1.2 V, depending on the layer, so only the mean of many is a prediction. A state's shares are as the DFT code divides it among the atoms, and another division would give other shares.", "zero_of_the_shifts": "The blank only adds HfO₂ to HfO₂, which should shift nothing, yet its vacuum step lies 0.26 ± 0.05 V from that of the stack with no layer, for an unknown cause. So the zero of these shifts is unsure by about that much, and those from the blank were mostly more negative than the measured ones.", "threshold_shift_of_all_cells_V": {"mean": -1.158, "standard_error": 0.077, "cells": 126, "mean_from_the_stack_with_no_layer": -0.893}, "r2SCAN": {"vacuum_step_hafnia_less_silica_eV": 1.567, "slab_gap_eV": 2.756, "highest_filled_state_shares": {"O": 0.96, "Si": 0.0, "Hf": 0.04, "Ba": 0.0, "Li": 0.0}, "lowest_empty_state_shares": {"O": 0.64, "Si": 0.25, "Hf": 0.0, "Ba": 0.02, "Li": 0.08}, "threshold_shift_V": -2.535, "largest_force_left_eV_per_angstrom": 0.133, "dopants": {"Ba": {"effective_coordination_number": 4.97, "oxygen_bond_angstrom": 2.701, "share_of_its_oxygens_on_Si": 0.63, "share_of_its_oxygens_on_Hf": 0.68}, "Li": {"effective_coordination_number": 2.96, "oxygen_bond_angstrom": 1.948, "share_of_its_oxygens_on_Si": 0.64, "share_of_its_oxygens_on_Hf": 0.45}}, "Si_O_Si_bridges": 41, "oxygens_on_one_Si": 14, "O_O_bonds": 0}, "structure_from_the_learned_potentials": {"cell_angstrom": [10.5, 10.5, 29.0], "elements": "O O O Si O O Si O O Si Si Si O O Si Si O Si O Si O Si Si Si O O Si O Si O O O Si Si O O Si O O Si O O Si O O O O O O O O O O Si O Si Si O O Si O O O O O O O O Si O O O O Hf Hf O O O O O O O O Hf Hf O O Hf O O O Hf O O O O Hf Hf O O O O Hf O Hf O O O Hf O Hf Hf O O O O O Hf Hf Hf O O O Hf Hf O O Hf O Hf O O O Hf O Hf O O O O Hf O Hf O Ba Ba O Li Li Ba O O Li O Li O Ba O", "tags": "01101111001111000100001000001101110101111011110100001100111001111000101021211221222121121211111111222211122221221211122112212211122222112112221111111111111111", "positions_angstrom": [[9.99, 1.163, 5.547], [6.578, 1.361, 10.756], [9.501, 5.665, 14.649], [6.334, 0.602, 7.337], [10.416, 8.578, 9.506], [9.373, 4.835, 11.886], [7.182, 2.656, 11.524], [0.168, 8.125, 14.037], [8.33, 4.993, 8.04], [7.31, 4.896, 9.304], [10.404, 1.682, 9.458], [1.16, 9.424, 10.182], [7.799, 9.639, 11.32], [1.061, 0.533, 9.622], [10.016, 8.405, 7.928], [2.273, 7.023, 7.157], [2.165, 5.665, 6.259], [8.124, 5.912, 11.809], [5.89, 4.426, 8.623], [10.462, 2.546, 6.336], [2.137, 4.033, 8.328], [7.879, 7.685, 6.114], [2.861, 5.233, 12.121], [8.198, 4.75, 6.423], [9.816, 9.944, 7.427], [5.176, 10.099, 6.785], [4.969, 8.501, 7.007], [7.59, 0.715, 6.319], [6.728, 3.209, 15.881], [7.571, 6.169, 10.285], [8.616, 7.689, 7.551], [5.734, 3.183, 12.127], [0.278, 4.303, 11.27], [9.364, 7.161, 14.11], [2.608, 6.528, 8.682], [7.633, 3.651, 10.294], [9.007, 10.452, 6.102], [4.101, 4.875, 13.113], [3.273, 4.751, 10.593], [7.62, 0.208, 10.193], [1.234, 9.487, 11.78], [3.49, 7.952, 6.563], [5.649, 4.417, 13.167], [8.678, 7.206, 12.57], [9.026, 1.017, 9.898], [9.248, 0.082, 15.814], [8.546, 9.016, 5.35], [0.229, 2.823, 10.59], [6.987, 0.029, 8.702], [0.841, 7.789, 7.206], [8.214, 6.169, 5.58], [1.482, 3.083, 5.976], [4.22, 0.304, 9.336], [8.982, 1.559, 16.432], [6.249, 7.796, 6.269], [5.566, 3.624, 7.224], [2.215, 5.195, 9.444], [6.757, 5.517, 12.66], [4.593, 8.9, 11.203], [2.477, 4.132, 6.744], [10.492, 2.224, 7.919], [8.291, 2.426, 12.606], [2.528, 8.993, 9.421], [8.255, 8.053, 14.927], [2.55, 6.784, 12.047], [5.664, 2.043, 7.537], [4.088, 3.887, 6.596], [4.992, 8.235, 8.596], [4.188, 9.225, 9.721], [6.736, 4.058, 6.176], [0.732, 5.331, 10.099], [9.41, 3.754, 5.993], [3.462, 0.437, 21.636], [2.26, 0.513, 19.219], [2.05, 5.694, 22.121], [2.35, 2.356, 19.907], [2.049, 9.132, 19.915], [8.67, 2.195, 23.6], [8.672, 9.191, 23.602], [1.932, 5.5, 19.998], [0.935, 0.444, 21.836], [6.186, 3.945, 21.836], [0.613, 9.195, 23.648], [7.819, 9.052, 16.552], [9.966, 0.443, 23.228], [3.54, 1.556, 15.249], [2.29, 3.722, 17.342], [2.051, 9.193, 22.121], [5.329, 6.252, 16.253], [8.671, 5.695, 23.603], [3.798, 8.854, 16.914], [8.794, 0.372, 19.526], [7.403, 1.891, 19.982], [7.099, 4.117, 17.18], [6.181, 9.896, 15.894], [8.159, 2.552, 15.391], [3.507, 6.982, 16.585], [5.992, 5.67, 18.044], [8.714, 7.438, 21.643], [3.421, 9.191, 23.594], [8.714, 0.439, 21.645], [0.612, 2.194, 23.649], [4.38, 0.158, 16.427], [4.516, 0.802, 18.417], [2.12, 8.11, 13.473], [6.187, 0.446, 21.835], [3.461, 3.941, 21.638], [0.933, 3.944, 21.833], [4.714, 7.444, 23.223], [7.142, 5.922, 19.802], [7.302, 9.195, 22.128], [2.049, 2.195, 22.12], [7.521, 9.327, 20.05], [5.86, 2.194, 23.649], [4.02, 5.986, 18.45], [2.651, 6.805, 14.819], [9.104, 9.224, 18.151], [4.714, 0.443, 23.221], [9.966, 3.943, 23.227], [1.788, 2.141, 16.058], [2.082, 0.499, 17.206], [0.936, 7.443, 21.835], [6.187, 7.445, 21.838], [3.13, 4.126, 19.152], [4.714, 3.943, 23.222], [5.861, 5.693, 23.65], [7.272, 7.394, 17.671], [8.274, 7.538, 19.47], [1.624, 6.986, 17.477], [7.301, 2.195, 22.128], [3.419, 2.192, 23.591], [3.421, 5.695, 23.592], [0.614, 5.692, 23.647], [9.966, 7.443, 23.227], [3.428, 9.477, 13.941], [1.429, 7.286, 19.36], [3.463, 7.439, 21.636], [5.125, 3.752, 18.932], [10.053, 6.781, 19.164], [8.711, 3.942, 21.645], [7.301, 5.694, 22.13], [5.86, 9.196, 23.649], [6.068, 2.089, 18.527], [5.78, 2.057, 16.48], [5.962, 8.516, 13.125], [9.633, 0.184, 13.157], [7.997, 1.212, 17.712], [9.077, 3.756, 13.853], [2.626, 0.386, 8.5], [3.006, 1.183, 12.784], [10.305, 2.373, 16.828], [1.485, 4.328, 12.397], [0.187, 10.102, 17.362], [6.089, 3.974, 14.631], [5.181, 1.748, 9.584], [0.228, 0.579, 19.15], [10.262, 5.116, 17.042], [0.983, 1.841, 14.297]]}, "structure_after_r2SCAN": {"cell_angstrom": [10.5, 10.5, 29.0], "elements": "O O O Si O O Si O O Si Si Si O O Si Si O Si O Si O Si Si Si O O Si O Si O O O Si Si O O Si O O Si O O Si O O O O O O O O O O Si O Si Si O O Si O O O O O O O O Si O O O O Hf Hf O O O O O O O O Hf Hf O O Hf O O O Hf O O O O Hf Hf O O O O Hf O Hf O O O Hf O Hf Hf O O O O O Hf Hf Hf O O O Hf Hf O O Hf O Hf O O O Hf O Hf O O O O Hf O Hf O Ba Ba O Li Li Ba O O Li O Li O Ba O", "tags": "01101111001111000100001000001101110101111011110100001100111001111000101021211221222121121211111111222211122221221211122112212211122222112112221111111111111111", "positions_angstrom": [[9.99, 1.163, 5.547], [6.524, 1.379, 10.722], [9.354, 5.713, 14.738], [6.334, 0.602, 7.337], [10.394, 8.573, 9.506], [9.332, 4.842, 11.865], [7.109, 2.692, 11.472], [-0.053, 8.211, 14.145], [8.33, 4.993, 8.04], [7.31, 4.896, 9.304], [10.379, 1.691, 9.467], [1.112, 9.436, 10.202], [7.735, 9.632, 11.29], [1.03, 0.534, 9.618], [10.016, 8.405, 7.928], [2.273, 7.023, 7.157], [2.165, 5.665, 6.259], [8.097, 5.928, 11.835], [5.89, 4.426, 8.623], [10.462, 2.546, 6.336], [2.137, 4.033, 8.328], [7.879, 7.685, 6.114], [2.757, 5.404, 12.098], [8.198, 4.75, 6.423], [9.816, 9.944, 7.427], [5.176, 10.099, 6.785], [4.969, 8.501, 7.007], [7.59, 0.715, 6.319], [6.275, 3.058, 15.761], [7.533, 6.153, 10.302], [8.616, 7.689, 7.551], [5.646, 3.31, 11.954], [0.23, 4.33, 11.256], [9.176, 7.181, 14.178], [2.608, 6.528, 8.682], [7.663, 3.622, 10.233], [9.007, 10.452, 6.102], [4.077, 5.146, 13.0], [3.207, 4.85, 10.603], [7.58, 0.227, 10.194], [1.09, 9.552, 11.8], [3.49, 7.952, 6.563], [5.548, 4.482, 13.064], [8.654, 7.225, 12.573], [8.995, 1.035, 9.896], [8.822, -0.017, 15.779], [8.546, 9.016, 5.35], [0.234, 2.828, 10.599], [6.987, 0.029, 8.702], [0.841, 7.789, 7.206], [8.214, 6.169, 5.58], [1.482, 3.083, 5.976], [4.205, 0.264, 9.311], [8.475, 1.442, 16.392], [6.249, 7.796, 6.269], [5.566, 3.624, 7.224], [2.163, 5.207, 9.433], [6.742, 5.537, 12.697], [4.555, 8.847, 11.218], [2.477, 4.132, 6.744], [10.492, 2.224, 7.919], [8.174, 2.407, 12.577], [2.493, 8.991, 9.475], [7.944, 8.023, 14.873], [2.316, 6.923, 12.004], [5.664, 2.043, 7.537], [4.088, 3.887, 6.596], [4.992, 8.235, 8.596], [4.17, 9.201, 9.742], [6.736, 4.058, 6.176], [0.663, 5.328, 10.045], [9.41, 3.754, 5.993], [2.794, 0.384, 21.517], [1.677, 0.454, 19.088], [1.382, 5.641, 22.002], [1.734, 2.287, 19.798], [1.428, 9.098, 19.796], [8.003, 2.143, 23.481], [8.005, 9.138, 23.483], [1.313, 5.42, 19.884], [0.267, 0.392, 21.716], [5.518, 3.893, 21.717], [-0.055, 9.142, 23.528], [7.329, 8.946, 16.509], [9.298, 0.391, 23.109], [2.924, 1.631, 15.213], [1.714, 3.716, 17.319], [1.383, 9.141, 22.002], [4.802, 6.116, 16.218], [8.004, 5.643, 23.484], [3.277, 8.759, 16.897], [8.187, 0.315, 19.448], [6.757, 1.816, 19.832], [6.561, 3.918, 17.114], [5.663, 9.701, 15.753], [7.703, 2.4, 15.296], [2.998, 6.888, 16.596], [5.448, 5.511, 17.992], [8.046, 7.386, 21.524], [2.753, 9.139, 23.475], [8.046, 0.387, 21.526], [-0.056, 2.142, 23.53], [3.801, 0.012, 16.157], [3.906, 0.728, 18.187], [1.849, 8.218, 13.497], [5.519, 0.394, 21.716], [2.793, 3.888, 21.519], [0.265, 3.891, 21.714], [4.046, 7.391, 23.104], [6.563, 5.858, 19.707], [6.634, 9.142, 22.009], [1.381, 2.142, 22.001], [6.892, 9.261, 19.916], [5.192, 2.142, 23.53], [3.505, 5.936, 18.462], [2.433, 6.838, 14.688], [8.558, 9.136, 18.107], [4.046, 0.39, 23.102], [9.298, 3.891, 23.108], [1.213, 2.172, 16.087], [1.452, 0.414, 17.07], [0.268, 7.391, 21.716], [5.519, 7.393, 21.718], [2.572, 4.046, 19.16], [4.046, 3.891, 23.103], [5.193, 5.641, 23.531], [6.82, 7.241, 17.525], [7.706, 7.486, 19.39], [1.079, 6.887, 17.375], [6.633, 2.142, 22.008], [2.751, 2.14, 23.472], [2.753, 5.643, 23.473], [-0.054, 5.64, 23.528], [9.298, 7.39, 23.108], [3.084, 9.644, 14.127], [0.905, 7.232, 19.266], [2.795, 7.387, 21.517], [4.537, 3.64, 18.779], [9.517, 6.786, 19.122], [8.043, 3.89, 21.526], [6.634, 5.642, 22.01], [5.193, 9.144, 23.53], [5.47, 1.972, 18.325], [5.274, 1.898, 16.237], [5.581, 8.295, 13.336], [9.265, 0.056, 13.186], [7.407, 1.056, 17.584], [9.255, 3.318, 13.929], [2.593, 0.319, 8.516], [2.459, 1.461, 12.842], [9.734, 2.316, 16.851], [1.45, 4.388, 12.372], [-0.356, 9.985, 17.287], [5.743, 3.913, 14.523], [5.076, 1.741, 9.644], [-0.379, 0.548, 19.047], [9.609, 4.996, 17.2], [0.366, 2.12, 14.268]]}, "run_times": ["melt and quench of 2 cells with the learned potential PET-MAD, 64 runs (158 atoms): 1,966 to 4,964 s each on 4 vCPUs (AMD EPYC, Intel Xeon).", "r²SCAN relaxation, 126 runs (158 atoms): 101 to 1,729 s each on 16 vCPUs (AMD EPYC, Intel Xeon).", "HSE06 single point, 4 runs (158 atoms): 410 to 620 s each on 16 vCPUs (AMD EPYC)."]}